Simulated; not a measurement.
{"formula": "AsSeS", "space_group": "C2/m", "property": "Bader charges", "method": {"name": "r²SCAN+rVV10, with Bader's analysis of the density", "program": "our DFT code", "known_error": "In our tests on over 100 crystals, our DFT code's and VASP's mean charges of an element differed by 0.01 e in the median, and by about 0.3 e at most, in perchlorates, where our DFT code's match a calculation with all the electrons."}, "notes": ["A Bader charge is not an oxidation state: in a salt it's usually smaller, and in an alloy it also counts how the atoms share the space.", "Our own script averages the atoms' charges, and gives any maximum of the density on a bond between two like atoms of a non-metal or metalloid to those atoms."], "caution": "The crystal's structure or ground state is in some doubt; see the notes after the results.", "structure": {"cell": {"a": 10.626, "b": 3.781, "c": 8.668, "beta": 128.7}, "sites": [["As", "4i", 0.2349, 0, 0.1699], ["Se", "4i", 0.4345, 0, 0.1259], ["S", "4i", 0.1203, 0, 0.5642]], "relaxed_in": "r²SCAN+rVV10", "starting_structure": "a calculated one from the Alexandria database"}, "values": {"mean_charges_e": {"As": 0.69, "Se": -0.41, "S": -0.28}, "mean_basin_volumes_Å3": {"As": 18.4, "Se": 26.0, "S": 23.6}}, "ground_state": {"method": "r²SCAN+rVV10", "program": "our DFT code", "energy_above_hull_meV_per_atom": 110, "magnetic_order": "none"}, "notes_on_the_results": {"notes": ["The remaining notes are on the crystal's structure and ground state.", "In r²SCAN+rVV10, a gap as narrow as this crystal's is often half the real one, or less."]}, "run_times": {"this_property": ["Our DFT code, r²SCAN+rVV10 single point with Bader charges (6 atoms, 300 k-points): 17 s on 4 vCPUs (AMD EPYC)."]}}